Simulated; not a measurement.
{"material": "AlN with Zn on 8.33% of the cation sites and Ti on 8.33% of the cation sites, as a (0001) film at -2% biaxial strain", "wanted": "its permittivity, stiffness and piezoelectric constants", "series": ["AlN with 4 X on cation sites and 4 Ti on cation sites, in a cell of 48 formula units, as a film at -2% strain: the element X changes", "AlN with 4 Zn on cation sites and 4 Ti on cation sites, in a cell of 48 formula units, as a film: the strain changes", "AlN with 4 Zn on cation sites and 4 X on cation sites, in a cell of 48 formula units, as a film at -2% strain: the element X changes", "AlN with n Zn on cation sites and n Ti on cation sites, in a cell of 48 formula units, as a film at -2% strain: the number n changes"], "method": "Plane-wave PAW DFT in our DFT code, at 0 K, in a neutral periodic cell of 48 formula units, Al40Zn4Ti4N48, with a smooth cutoff centred at 570 eV (510 in HSE06). Structures were searched with the learned potential PET-MAD, and relaxed on the forces of r²SCAN+rVV10. The cations are in one fixed quasi-random arrangement. The film is a bulk cell with no surfaces, whose plane is held at this strain from the same composition's stress-free wurtzite phase (positive is tensile). Its height is free. Values in r²SCAN, PBEsol and LDA are each relaxed again in that functional, on its own lattice. Gaps are between the last filled and the first empty level on four k-points that include Γ, after a search for lower electronic states, and HSE06's are on the r²SCAN+rVV10 structures. Optical permittivities and Born charges are by perturbation theory, on k-points that our DFT code refines. The ions' harmonic response, the stiffness and the Berry phases are by finite differences on the k-point (¼, ¼, ¼).", "definitions": "Permittivities are relative and at fixed strain, stiffnesses are at fixed field, and piezoelectric constants are the proper ones. All are those of one domain, with no part from moving walls, hopping defects or a change of phase. Axis 3 is c, from a cation to the anion that it bonds along c, and the tensors are averaged about it. d33f = e33/C33 and e31f = e31 − e33·C13/C33 are a clamped film's, kt² = e33²/(e33² + ε₀·ε33·C33), and the sound speed is the longitudinal one at open circuit. Stiffnesses are the slopes of the stress in the strained state, and C13 is that of σ3. The effective polar frequency is that at which one vibration with all the Born charges' strength would give the ions' part of the permittivity. The shifts are means along axis 3, for a field or a strain along it, and linearity is tested only there. Coordinations are Hoppe's effective ones.", "known_errors": ["Mean errors of r²SCAN+rVV10 against measurements at room temperature, with marks that were set beforehand: undoped wurtzites' stiffness, 5% on 15 values (mark 10%); undoped wurtzites' piezoelectric constants, 17% on 6 values (mark 20%); undoped wurtzites' static permittivity, 8% on 5 values (mark 15%); AlScN's stiffness, 5% on 14 values (mark 10%) and 8% on 6 changes with doping (mark 50%); AlScN's piezoelectric constants e, 10% on 11 values (mark 20%) and 22% on 2 changes with doping (mark 50%); AlScN's piezoelectric constants d, 13% on 7 values (mark 30%); d33 in wurtzite alloys other than AlScN, 57% on 4 values (mark 30%), which misses; their gain in d33, 37% on 6 changes with doping (mark 50%); AlN alloys' coupling, 36% on 7 values (mark 30%) and 65% on 2 changes with doping (mark 50%), which misses; AlN alloys' sound speed, 6% on 5 values (mark 7%) and 20% on 3 changes with doping (mark 50%); AlN alloys' static permittivity, 19% on 8 values (mark 20%); wurtzites' optical permittivity, 12% on 11 values (mark 10%) and 37% on 5 changes with doping (mark 50%), which misses.", "For AlN and its alloys alone, the sizes were off by these amounts: static permittivity −35 to +15% (9 values); constants e −13 to +24% (14 values); constants d −22 to +28% (9 values); coupling −4 to +94% (7 values); stiffness −16 to +14% (19 values); optical permittivity −6 to −3% (3 values).", "Most alloys' measured values are films' or resonators', and laboratories differ by up to about half, so that error may not all be the method's. Strained films, GaN's piezoelectric constants and hosts other than AlN, GaN and ZnO weren't checked against measurements.", "Against denser k-meshes, in three alloys, the semilocal permittivities, stiffnesses and e33 moved by 0.2% at most, and the shears' e by under 2%.", "In 8 polar cells VASP, along our DFT code's patterns of shifts, differed on average by 12.6% in the ions' part of ε33, 1.2% in e33 and 0.3% in C33.", "In 12 nitride alloys, the standard deviation between two or three quasi-random arrangements was 0 to 8% in e33, 1 to 12% in d33f and 0 to 5% in ε33."], "phases": {"wurtzite": {"static_permittivity_33": {"r²SCAN+rVV10": 10.71, "r²SCAN": 10.76, "PBEsol": 11.47, "LDA": 11.19}, "static_permittivity_11": {"r²SCAN+rVV10": 8.46, "r²SCAN": 8.48, "PBEsol": 9.05, "LDA": 8.86}, "optical_permittivity_33": {"r²SCAN+rVV10": 5.09, "r²SCAN": 5.07, "PBEsol": 5.59, "LDA": 5.51}, "optical_permittivity_11": {"r²SCAN+rVV10": 4.67, "r²SCAN": 4.65, "PBEsol": 5.08, "LDA": 5.01}, "e33_C_per_m2": {"r²SCAN+rVV10": 1.29, "r²SCAN": 1.24, "PBEsol": 1.36, "LDA": 1.43}, "e31_C_per_m2": {"r²SCAN+rVV10": -0.71, "r²SCAN": -0.69, "PBEsol": -0.74, "LDA": -0.77}, "e15_C_per_m2": {"r²SCAN+rVV10": -0.4, "r²SCAN": -0.39, "PBEsol": -0.43, "LDA": -0.45}, "d33f_pm_per_V": {"r²SCAN+rVV10": 3.33, "r²SCAN": 3.2, "PBEsol": 3.77, "LDA": 3.8}, "e31f_C_per_m2": {"r²SCAN+rVV10": -1.11, "r²SCAN": -1.07, "PBEsol": -1.19, "LDA": -1.25}, "thickness_coupling_kt2_percent": {"r²SCAN+rVV10": 4.3, "r²SCAN": 4.0, "PBEsol": 4.8, "LDA": 5.2}, "C33_GPa": {"r²SCAN+rVV10": 388, "r²SCAN": 387, "PBEsol": 360, "LDA": 377}, "C11_GPa": {"r²SCAN+rVV10": 405, "r²SCAN": 404, "PBEsol": 376, "LDA": 394}, "C12_GPa": {"r²SCAN+rVV10": 171, "r²SCAN": 168, "PBEsol": 165, "LDA": 174}, "C13_GPa": {"r²SCAN+rVV10": 121, "r²SCAN": 119, "PBEsol": 120, "LDA": 128}, "C44_GPa": {"r²SCAN+rVV10": 100, "r²SCAN": 101, "PBEsol": 90, "LDA": 94}, "sound_speed_along_c_km_per_s": {"r²SCAN+rVV10": 10.49, "r²SCAN": 10.47, "PBEsol": 10.17, "LDA": 10.3}, "gap_eV": {"r²SCAN+rVV10": 2.07, "r²SCAN": 2.07, "PBEsol": 1.8, "LDA": 1.78, "HSE06": 3.02}, "lattice_constants_A": {"r²SCAN+rVV10": [3.075, 5.055], "r²SCAN": [3.078, 5.062], "PBEsol": [3.082, 5.065], "LDA": [3.057, 5.024]}, "what_explains_them_in_r²SCAN+rVV10": {"c_over_a": 1.644, "mean_u": 0.3771, "least_and_most_buckling_of_a_column_A": [0.51, 0.68], "volume_per_cation_site_A3": 20.69, "density_g_per_cm3": 3.685, "by_element": {"Al": {"coordination": 4.0, "bond_A": 1.871, "bader_charge_e": 2.5, "born_charge_11_33_e": [2.59, 2.73], "shift_against_N_pm_per_MV_per_cm": 0.21, "shift_against_N_pm_per_percent_of_strain": 0.8}, "Zn": {"coordination": 4.0, "bond_A": 2.003, "bader_charge_e": 1.1, "born_charge_11_33_e": [1.71, 2.03], "shift_against_N_pm_per_MV_per_cm": 0.22, "shift_against_N_pm_per_percent_of_strain": 0.89}, "Ti": {"coordination": 4.0, "bond_A": 1.907, "bader_charge_e": 2.04, "born_charge_11_33_e": [3.41, 4.0], "shift_against_N_pm_per_MV_per_cm": 0.31, "shift_against_N_pm_per_percent_of_strain": 1.77}, "N": {"coordination": 3.9, "bond_A": 1.882, "bader_charge_e": -2.35, "born_charge_11_33_e": [-2.59, -2.78]}}, "mean_stress_in_the_plane_GPa": -9.4, "effective_polar_frequency_11_33_per_cm": [672, 592], "ions'_part_of_the_permittivity_33": {"linear": 5.62, "between fields of ±1 MV/cm": 5.61}, "with_the_ions_clamped": {"e33_C_per_m2": -0.67, "C33_GPa": 487}, "ions'_part_of_e33_C_per_m2": {"linear": 1.96, "between strains of ±0.5%": 1.96}}}}, "changes": {"from": "AlN with Zn on 8.33% of the cation sites and Ti on 8.33% of the cation sites, as a (0001) film at 0% biaxial strain", "the wurtzite phase's static permittivity along c": {"r²SCAN+rVV10": -0.73, "r²SCAN": -0.72, "PBEsol": -0.83, "LDA": -0.82, "methods_agree_on_the_sign": "yes"}, "the wurtzite phase's e33, in C/m²": {"r²SCAN+rVV10": -0.45, "r²SCAN": -0.43, "PBEsol": -0.47, "LDA": -0.49, "methods_agree_on_the_sign": "yes"}, "the wurtzite phase's d33 with its plane clamped, in pm/V": {"r²SCAN+rVV10": -1.91, "r²SCAN": -1.86, "PBEsol": -2.25, "LDA": -2.24, "methods_agree_on_the_sign": "yes"}, "the wurtzite phase's thickness coupling kt², in %": {"r²SCAN+rVV10": -3.9, "r²SCAN": -3.7, "PBEsol": -4.4, "LDA": -4.6, "methods_agree_on_the_sign": "yes"}, "the wurtzite phase's C33, in GPa": {"r²SCAN+rVV10": 57, "r²SCAN": 56, "PBEsol": 56, "LDA": 59, "methods_agree_on_the_sign": "yes"}}, "r²SCAN+rVV10_structure_of_the_wurtzite_phase": {"cell_A": [[9.224, 0.0, 0.0], [0.0, 10.651, 0.0], [0.0, 0.0, 10.111]], "fractional_positions": {"Al": "0.9986 0.9997 0.9981; 0.1669 0.2481 0.9980; 0.0026 0.1636 0.2509; 0.1649 0.4105 0.2511; 0.0011 0.9994 0.5014; 0.1671 0.2454 0.5025; 0.9998 0.1658 0.7499; 0.1654 0.4139 0.7502; 0.0019 0.5003 0.9950; 0.1643 0.7524 0.9956; 0.0003 0.6681 0.2544; 0.1658 0.9219 0.2509; 0.9992 0.5010 0.5060; 0.1624 0.7558 0.5033; 0.0003 0.6676 0.7497; 0.1658 0.9179 0.7512; 0.3343 0.9994 0.9961; 0.5011 0.2485 0.9988; 0.3330 0.1659 0.2492; 0.4989 0.4092 0.2489; 0.4997 0.2450 0.5019; 0.3346 0.1649 0.7508; 0.3321 0.4974 0.9993; 0.5000 0.7521 0.9918; 0.5004 0.9255 0.2533; 0.5012 0.7565 0.5038; 0.5000 0.9181 0.7502; 0.8322 0.2481 0.9941; 0.6648 0.1634 0.2524; 0.6667 0.9995 0.5007; 0.8336 0.2459 0.5031; 0.6652 0.1659 0.7495; 0.8330 0.4160 0.7510; 0.6650 0.4994 0.9921; 0.8349 0.7522 0.9939; 0.8344 0.9216 0.2535; 0.6683 0.4990 0.5057; 0.8362 0.7527 0.5043; 0.6675 0.6679 0.7488; 0.8340 0.9176 0.7497", "Zn": "0.3322 0.0015 0.5045; 0.5018 0.4131 0.7531; 0.3332 0.6704 0.7546; 0.6674 0.0004 0.0003", "Ti": "0.3308 0.6688 0.2402; 0.3330 0.4983 0.4989; 0.8352 0.4142 0.2482; 0.6686 0.6704 0.2492", "N": "0.9991 0.0009 0.1868; 0.1648 0.2490 0.1864; 0.9994 0.1665 0.4377; 0.1596 0.4147 0.4374; 0.9997 0.0019 0.6878; 0.1659 0.2488 0.6893; 0.9999 0.1670 0.9382; 0.1666 0.4155 0.9388; 0.0034 0.5018 0.1874; 0.1605 0.7528 0.1876; 0.9989 0.6642 0.4392; 0.1565 0.9133 0.4323; 0.0000 0.4992 0.6912; 0.1567 0.7552 0.6862; 0.0003 0.6652 0.9389; 0.1650 0.9173 0.9406; 0.3327 0.0001 0.1867; 0.5016 0.2469 0.1883; 0.3324 0.1783 0.4317; 0.5073 0.4152 0.4360; 0.3316 0.9992 0.7012; 0.4993 0.2399 0.6839; 0.3332 0.1678 0.9403; 0.4980 0.4171 0.9532; 0.3312 0.4948 0.1944; 0.5022 0.7558 0.1860; 0.3328 0.6724 0.4331; 0.5086 0.9135 0.4348; 0.3237 0.4960 0.6781; 0.5094 0.7536 0.6854; 0.3315 0.6647 0.9600; 0.4923 0.9122 0.9350; 0.6689 0.0001 0.1996; 0.8341 0.2477 0.1873; 0.6687 0.1674 0.4387; 0.8347 0.4155 0.4381; 0.6688 0.0000 0.6877; 0.8343 0.2509 0.6886; 0.6666 0.1767 0.9335; 0.8347 0.4176 0.9415; 0.6641 0.4995 0.1871; 0.8373 0.7520 0.1876; 0.6684 0.6655 0.4376; 0.8348 0.9160 0.4402; 0.6768 0.5047 0.6869; 0.8343 0.7500 0.6890; 0.6677 0.6665 0.9402; 0.8432 0.9122 0.9336"}}, "run_times": ["one phase's search with PET-MAD, and its r²SCAN+rVV10 relaxations in our DFT code, 2 runs (96 atoms): 166 to 174 s each on 8 vCPUs (AMD EPYC).", "one phase's r²SCAN+rVV10 relaxations in our DFT code as a clamped film, with starts and steps from PET-MAD (96 atoms): 107 s on 8 vCPUs (Intel Xeon).", "r²SCAN+rVV10 relaxations and responses to fields and strains, for 1 phase, in our DFT code (96 atoms): 1,398 s on 16 vCPUs (Intel Xeon).", "the phases relaxed again in r²SCAN, in our DFT code, with steps from PET-MAD (96 atoms): 117 s on 8 vCPUs (Intel Xeon).", "r²SCAN relaxations and responses to fields and strains, for 1 phase, in our DFT code (96 atoms): 585 s on 16 vCPUs (Intel Xeon).", "the phases relaxed again in PBEsol, in our DFT code, with steps from PET-MAD (96 atoms): 52 s on 8 vCPUs (Intel Xeon).", "PBEsol relaxations and responses to fields and strains, for 1 phase, in our DFT code (96 atoms): 473 s on 16 vCPUs (Intel Xeon).", "the phases relaxed again in LDA, in our DFT code, with steps from PET-MAD (96 atoms): 81 s on 8 vCPUs (Intel Xeon).", "LDA relaxations and responses to fields and strains, for 1 phase, in our DFT code (96 atoms): 192 s on 16 vCPUs (AMD EPYC).", "HSE06 single points in our DFT code, with a search for lower electronic states (96 atoms): 133 s on 16 vCPUs (AMD EPYC)."]}